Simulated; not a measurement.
{"formula": "Pd3Pt3Sn2", "space_group": "Pmmm", "property": "electric field gradients and quadrupole couplings", "method": {"name": "r²SCAN", "program": "our DFT code", "known_error": "These runs use's own PAW data, which differ from the ground state's."}, "notes": ["The gradients are for atoms at rest. Vzz is the tensor's principal value of largest size. A coupling is the size of eQVzz/h, for the isotope's tabulated quadrupole moment Q (Stone, IAEA, INDC(NDS)-0833, 2021). A site's number counts its element's sites in the structure's order.", "Spin–orbit coupling is left out, which can move the gradients at and beside Pt and Sn. In our tests it moved some heavy elements' by next to nothing, and Bi's in Bi₂Se₃ by over half."], "caution": "Some of these results are doubtful; see the notes after them.", "values": {"sites": {"Pd1": {"Vzz_1e21_V_per_m2": -8.97, "asymmetry": 0.02, "isotope": "105Pd", "quadrupole_coupling_size_MHz": 143, "highest_NQR_line_MHz": 43.0}, "Pd2": {"Vzz_1e21_V_per_m2": -7.96, "asymmetry": 0.03, "isotope": "105Pd", "quadrupole_coupling_size_MHz": 127, "highest_NQR_line_MHz": 38.1}, "Pt1": {"Vzz_1e21_V_per_m2": -17.5, "asymmetry": 0.02, "Vzz_axis": "along a"}, "Pt2": {"Vzz_1e21_V_per_m2": -20.9, "asymmetry": 0.03, "Vzz_axis": "along b"}, "Pt3": {"Vzz_1e21_V_per_m2": -18.3, "asymmetry": 0.04, "Vzz_axis": "along b"}, "Sn": {"Vzz_1e21_V_per_m2": 0.42, "asymmetry": 0.14}}}, "structure": {"cell": {"a": 4.006, "b": 4.027, "c": 8.004}, "sites": [["Pd", "1a", 0, 0, 0], ["Pd", "2s", 0.5, 0, 0.2498], ["Pt", "1c", 0, 0, 0.5], ["Pt", "1f", 0.5, 0.5, 0], ["Pt", "1h", 0.5, 0.5, 0.5], ["Sn", "2r", 0, 0.5, 0.2483]], "relaxed_in": "r²SCAN", "starting_structure": "a calculated one from the Materials Project"}, "ground_state": {"method": "r²SCAN", "program": "our DFT code", "energy_above_hull_meV_per_atom": 0, "magnetic_order": "none"}, "notes_on_the_results": {"notes": ["By Löwdin's projections in our DFT code, Pt1's d orbitals hold 9.09 electrons, and dxy + dx²−y² − (dxz + dyz)/2 − dz² is −0.02, with z along the axis of Vzz; Pt2's d orbitals hold 9.12 electrons, and dxy + dx²−y² − (dxz + dyz)/2 − dz² is −0.06, with z along the axis of Vzz; Pt3's d orbitals hold 9.08 electrons, and dxy + dx²−y² − (dxz + dyz)/2 − dz² is −0.02, with z along the axis of Vzz. These counts move charge from anions to cations, so they compare only between sites with like neighbours, and to about 0.03 electron. A positive imbalance makes Vzz more positive, but uneven p orbitals, which aren't counted, often outweigh it.", "The gradient at Pd1, Pd2, Pt1, Pt2 and Pt3 is what is left of large parts that cancel. In our repeats of gradients over 0.3 × 10²¹ V/m² that passed our other checks, our DFT code's and VASP's sizes differed by over a quarter at 3 of 36 sites of Pd.", "At Pd1, Pd2 and Sn, a coarser mesh of k-points may change the gradient by up to a quarter, or by 0.04 × 10²¹ V/m² where it is small.", "We haven't compared a gradient at Pt1, Pt2 and Pt3 with measurement, so the known error doesn't cover it."]}, "run_times": {"this_property": ["Our DFT code, r²SCAN single point with electric field gradients (8 atoms, 3,072 k-points): 50 s on 4 vCPUs (AMD EPYC).", "Our DFT code, r²SCAN single point with electric field gradients on a coarser k-mesh as a check (8 atoms, 1,452 k-points): 83 s on 4 vCPUs (Intel Xeon).", "Our DFT code, r²SCAN single point (8 atoms, 648 k-points): 36 s on 4 vCPUs (AMD EPYC).", "Together these used 11 vCPU-minutes."]}}